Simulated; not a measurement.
{"formula": "ZnInAsSe", "space_group": "R3m", "property": "Seebeck coefficient against doping and temperature", "of": {"carriers": "holes"}, "method": {"name": "Boltzmann equation at a constant relaxation time, on r²SCAN's bands with spin–orbit coupling and without rVV10", "program": "The DFT code and BoltzTraP2 26.3.1", "known_error": "In our tests on 18 doped crystals with gaps under 1 eV in r²SCAN, it missed 76 measured coefficients by 24 μV/K in the median, and nine in ten by under 100."}, "notes": ["BoltzTraP2 interpolated the bands from 151 k-points that symmetry leaves distinct, and misses further points near the edges by about 2 meV.", "The undoped values hang on the gap, and the coefficient above all on the assumption that electrons and holes have the same relaxation time. At 300 and 600 K they hold only for a perfect crystal, since a real one's defects can outnumber so few carriers. At 300 K the coefficient can be tens of μV/K off, since the sums count no state over 18 kT from the Fermi level.", "Each mass is that of one parabolic band with as many holes and the same conductivity or Seebeck coefficient. Those are of the holes alone, and count the undoped crystal's own among them.", "The values without an axis are for grains of all orientations side by side.", "While one sign of carrier conducts, the coefficient depends on how the relaxation time changes with energy, and not on its length. The second set of values has scattering in proportion to the density of states, which in doped crystals missed measurements by more, nearly always falling short, and sometimes had the wrong sign.", "Doping only moves the Fermi level in the static crystal's bands, which is crude at 10²¹ per cm³. Phonon drag and polarons are left out, and whether the crystal can be so doped or so heated isn't calculated."], "caution": "Some of these results are doubtful; see the notes after them.", "structure": {"cell": {"a": 4.174, "c": 20.265}, "sites": [["Zn", "3a", 0, 0, 0], ["In", "3a", 0, 0, 0.4972], ["As", "3a", 0, 0, 0.1194], ["Se", "3a", 0, 0, 0.6281]], "relaxed_in": "r²SCAN+rVV10", "starting_structure": "a calculated one from the Alexandria database"}, "values": {"net_doping_per_cm3": [1e+18, 1e+19, 1e+20, 1e+21], "seebeck_coefficient_microvolt_per_K": {"300 K": [357, 183, 88, 33], "600 K": [499, 316, 167, 66], "900 K": [137, 392, 227, 96]}, "seebeck_coefficient_with_scattering_by_density_of_states_microvolt_per_K": {"300 K": [265, 93, 18, 14], "600 K": [307, 198, 63, 29], "900 K": [-338, 140, 112, 44]}, "seebeck_coefficient_by_axis_microvolt_per_K": {"a": {"300 K": [355, 181, 88, 33], "600 K": [499, 314, 166, 64], "900 K": [208, 393, 226, 93]}, "c": {"300 K": [399, 220, 96, 39], "600 K": [498, 338, 170, 85], "900 K": [-225, 374, 238, 134]}}, "conductivity_over_relaxation_time_1e18_per_ohm_m_s": {"300 K": [0.096, 0.83, 5.2, 37], "600 K": [0.062, 0.6, 4.8, 36], "900 K": [0.1, 0.5, 4.5, 35]}, "conductivity_over_relaxation_time_by_axis_1e18_per_ohm_m_s": {"a": {"300 K": [0.14, 1.2, 7.2, 51], "600 K": [0.088, 0.84, 6.8, 50], "900 K": [0.12, 0.69, 6.2, 49]}, "c": {"300 K": [0.013, 0.13, 1.1, 7.3], "600 K": [0.012, 0.11, 1.0, 7.6], "900 K": [0.05, 0.1, 0.94, 8.3]}}, "undoped_seebeck_coefficient_microvolt_per_K": {"300 K": -534, "600 K": -319, "900 K": -222}, "undoped_seebeck_coefficient_with_scattering_by_density_of_states_microvolt_per_K": {"300 K": -894, "600 K": -461, "900 K": -306}, "undoped_seebeck_coefficient_by_axis_microvolt_per_K": {"a": {"300 K": -416, "600 K": -259, "900 K": -176}, "c": {"300 K": -920, "600 K": -494, "900 K": -351}}, "undoped_conductivity_over_relaxation_time_1e18_per_ohm_m_s": {"300 K": 2.1e-05, "600 K": 0.012, "900 K": 0.13}, "undoped_conductivity_over_relaxation_time_by_axis_1e18_per_ohm_m_s": {"a": {"300 K": 2.4e-05, "600 K": 0.014, "900 K": 0.15}, "c": {"300 K": 1.4e-05, "600 K": 0.0092, "900 K": 0.11}}, "undoped_carriers_of_each_sign_per_cm3": {"300 K": 44000000000000.0, "600 K": 3.2e+16, "900 K": 4.2e+17}, "fermi_level_below_the_valence_band_top_eV": {"300 K": [-0.04, 0.03, 0.14, 0.39], "600 K": [-0.16, -0.04, 0.11, 0.38], "900 K": [-0.31, -0.14, 0.06, 0.37]}, "conductivity_mass_in_electron_masses": {"300 K": [0.29, 0.34, 0.54, 0.77], "600 K": [0.45, 0.47, 0.58, 0.78], "900 K": [0.57, 0.58, 0.63, 0.8]}, "seebeck_mass_in_electron_masses": {"300 K": [0.34, 0.38, 0.67, 1.1], "600 K": [0.55, 0.58, 0.77, 1.1], "900 K": [0.75, 0.76, 0.87, 1.1]}, "highest_power_factor_over_relaxation_time_1e10_W_per_m_K2_s": {"300 K": 5.4, "600 K": 17, "900 K": 33}, "doping_at_that_power_factor_per_cm3": {"300 K": 3e+20, "600 K": 4e+20, "900 K": 7e+20}, "seebeck_coefficient_at_that_power_factor_microvolt_per_K": {"300 K": 64, "600 K": 101, "900 K": 116}, "with_a_coefficient_of_at_least_100_microvolt_per_K": {"highest_power_factor_over_relaxation_time_1e10_W_per_m_K2_s": {"300 K": 3.6}, "doping_at_that_power_factor_per_cm3": {"300 K": 6e+19}, "seebeck_coefficient_at_that_power_factor_microvolt_per_K": {"300 K": 100}}, "gap_of_these_bands_eV": 0.54}, "ground_state": {"method": "r²SCAN+rVV10", "program": "dft", "energy_above_hull_meV_per_atom": 49, "magnetic_order": "none"}, "notes_on_the_results": {"notes": ["The undoped crystal's own electrons and holes change the coefficient by 10 μV/K or more up to 10¹⁹ per cm³ at 900 K, and the second set's often at heavier doping and lower temperature too. Those values hang on the gap, and on giving electrons and holes the same relaxation time. r²SCAN usually makes a gap too narrow. HSE06 gives these bands a gap of 0.90 eV.", "The bands have a gap of 0.54 eV, against a gap of 0.66 eV without spin–orbit coupling.", "Within 0.3 eV of their top, the valence bands have maxima at Γ (one valley) and at Γ (one valley, 0.19 eV lower).", "The highest power factor is sought among the dopings of 10¹⁷ to 10²¹ per cm³ that give the coefficient the carriers' own sign, and leave the Fermi level within 0.5 eV of the gap. At 300 K its coefficient is under 100 μV/K in size, so the carriers' own conduction of heat would leave a poor thermoelectric.", "The remaining notes are on the crystal's structure and ground state.", "At its size, the gap in r²SCAN+rVV10 is typically 20 to 40% too narrow, by our tests, and can be under half the real one."]}, "run_times": {"this_property": ["r²SCAN single point, 2 runs (4 atoms): 3 s (108 k-points) and 7 s (392 k-points) on 4 vCPUs.", "r²SCAN single point with band energies, 4 runs (4 atoms, 256 k-points): from 4 s (bands at 12 k-points) to 13 s (bands at 19 k-points) on 4 vCPUs, summing to 38 s.", "r²SCAN+SOC single point with band energies, 4 runs (4 atoms, 196 k-points): from 17 s (bands at 20 k-points) to 28 s (bands at 56 k-points) on 4 vCPUs (AMD EPYC), summing to 94 s.", "BoltzTraP2, band interpolation and Boltzmann transport (4 atoms, 8 bands, 151 irreducible k-points): 17 s on 4 vCPUs (AMD EPYC).", "BoltzTraP2, band interpolation and search for valleys (4 atoms, 8 bands, 151 irreducible k-points): 17 s on 4 vCPUs (AMD EPYC).", "Together these used 12 vCPU-minutes."]}}